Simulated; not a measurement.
{"formula": "CsErCdTe3", "space_group": "Cmcm", "property": "point defect", "of": {"defect": "Te vacancy", "site": ["Te", "8f", 0, 0.3762, 0.5435]}, "method": {"name": "r²SCAN+rVV10 supercell at one k-point, searched from several starting structures in PBEsol, corrected for its size, and set against HSE06's band edges", "program": "VASP 6.6.1, with our DFT code for the band edges and the permittivity, and pydefect 0.10.1 for the correction", "known_error": "Seven anion vacancies' levels were 0.6 eV from measured ones on average; formation energies were 0.5 eV off for Schottky and Frenkel pairs, nearly all in halides, and a like calculation of neutral oxygen vacancies was 0.8 eV off."}, "notes": ["Charges from +2 to 0 were calculated, in a supercell of 48 atoms whose images lie 10.7 Å apart. There, at one mean-value k-point, away from Γ, VASP relaxed seven defect structures with PBEsol, and then, with r²SCAN+rVV10, the best at each charge that the defect held. A relaxation stops, often at its first step in the second functional, once it is predicted to gain under 4 meV more in the first or 8 meV in the second, and that gain is counted. One that runs out of steps may have up to 50 meV left. The size correction (after Kumagai and Oba) uses a static permittivity of 7.3 to 14.3 by axis. Of two sites it is on the one that is lowest at a charge of +2, by 0.46 eV in PBEsol. Its other charges were started only there, and on another site its levels may differ.", "The remaining notes are on the crystal's structure and ground state.", "Er is calculated as trivalent, with its 4f electrons held in the core, so their moment and levels are left out. Its PAW file is pslibrary's, regenerated with an added f projector that was set by agreement with VASP.", "The gap in r²SCAN+rVV10 is typically 20 to 30% too narrow, by our tests.", "With spin–orbit coupling a gap in r²SCAN+rVV10 is usually too narrow, so it needn't be nearer the real one than the gap without.", "The ground state's values with spin–orbit coupling are our DFT code's without it, plus the changes that VASP finds in r²SCAN, since our DFT code can't add it with our PAW files that hold 4f electrons in the core."], "caution": "Some of these results are doubtful; see the notes after them.", "structure": {"cell": {"a": 4.465, "b": 16.732, "c": 11.707}, "sites": [["Cs", "4c", 0, 0.2511, 0.25], ["Er", "4a", 0, 0, 0], ["Cd", "4c", 0, 0.5416, 0.25], ["Te", "4c", 0, 0.9362, 0.25], ["Te", "8f", 0, 0.3762, 0.5435]], "relaxed_in": "r²SCAN+rVV10", "starting_structure": "a measured one from the Crystallography Open Database"}, "values": {"host_band_gap_eV": 2.2, "stable_charges": [2, 1, 0], "further_charges_may_be_stable": true, "transition_levels": [{"charges": "+2/+1", "above_valence_band_eV": 0.51, "below_conduction_band_eV": 1.69}, {"charges": "+1/0", "above_valence_band_eV": 0.54, "below_conduction_band_eV": 1.66}], "formation_energy_with_fermi_level_at_valence_band_top_eV": {"+2": 0.37, "+1": 0.88, "0": 1.42}, "formation_energy_with_fermi_level_in_mid_gap_eV": 1.42, "growth_for_these_energies": {"favours_the_defect": "most", "chemical_potentials_from_elements_at_0_K_eV": {"Te": -1.16}, "in_equilibrium_with": ["elemental Cd", "solid CsErTe₂ (structure by analogy)"]}, "opposite_growth": {"chemical_potentials_from_elements_at_0_K_eV": {"Te": 0.0}, "in_equilibrium_with": ["elemental Te"], "adds_to_formation_energy_eV": 1.16}, "unpaired_electrons": {"+2": 0, "+1": 1, "0": 0}, "capture_of_a_carrier": {"charge_before": 1, "captures": "electron", "zero_phonon_line_eV": 1.66, "relaxation_energy_eV": 0.69, "mean_phonon_energy_meV": 12, "huang_rhys_factor": 59.6, "classical_barrier_to_nonradiative_capture_eV": 0.34, "emission_peak_if_radiative_eV": 0.97, "emission_width_at_300_K_eV": 0.45}}, "ground_state": {"method": "r²SCAN+rVV10", "program": "our DFT code", "energy_above_hull_meV_per_atom": 0, "magnetic_order_without_4f_moments": "none"}, "notes_on_the_results": {"notes": ["Aligned by the mean electrostatic potential, HSE06's valence-band top lies 0.21 eV below r²SCAN+rVV10's, and its conduction-band bottom 0.15 eV above r²SCAN+rVV10's, whose gap is 1.84 eV with the supercell's settings. These values leave out spin–orbit coupling, which narrows the ground state's gap by 0.26 eV. The 4f electrons of Er are held in the core, so any band edge, level or trapping that they would bring is left out. Unless it is said below, a deep level stays put while those edges move, so its depth changes by that edge's shift.", "At a charge of +2, its nearest Cd (at first 2.78 Å away) moves about 0.8 Å outwards, and its 2 nearest Er (at first 3.09 Å away) move about 0.45 Å outwards. At a charge of +1, with one unpaired electron and 33% of the atoms' spin on one Cd, its nearest Cd (at first 2.78 Å away) moves about 0.35 Å inwards, and its 2 nearest Er (at first 3.09 Å away) move about 0.35 Å outwards. At a charge of 0, its nearest Cd (at first 2.78 Å away) moves about 0.9 Å inwards, and its 2 nearest Er (at first 3.09 Å away) move about 0.2 Å outwards.", "At a charge of +1 the defect can capture an electron from the conduction-band bottom, which frees 1.66 eV. The atoms then move, by 7.6 amu^½ Å in mass-weighted distance, and give 0.69 eV to phonons, so the emission peaks at 0.97 eV. Of that relaxation, 0.12 eV is the correction for the cell's size, mostly for the ions' polarisation beyond it. The motion and its forces are only those within the cell. By the forces that set off that motion, the phonons' mean energy is 12 meV, and so the Huang–Rhys factor is 60. That makes the band 0.21 eV wide at half its height in the cold, and 0.45 eV at 300 K. The two states' parabolas cross 0.34 eV up, which is the classical barrier to capture without light. Any error in HSE06's gap passes into these energies. Stiff modes rule the phonons' mean energy, so the Huang–Rhys factor is a lower bound. In our tests in GaN, this method's emission peaks were 0.15 to 0.9 eV too low.", "No run was made at a negative charge, since the search stops where PBEsol shows no level of the defect's own for more electrons, so such a state isn't ruled out.", "A separate search, for the crystal's doping limits, found this defect lower, with a formation energy at the valence-band top of 3.19 eV at a charge of −1 and 5.36 eV at −2, though perhaps on another site. So a stable charge or a level may be missing or wrong here.", "The charge +1 is stable by only 0.01 eV, which is within this method's error, so it may not be stable at all.", "The remaining notes are on the crystal's structure and ground state.", "The ground state's band edges weren't searched for again with spin–orbit coupling, so its gap with that may be too wide."]}, "run_times": {"this_property": ["Our DFT code, r²SCAN single point, 2 runs (12 atoms): 7 s (24 k-points) and 13 s (120 k-points) on 4 vCPUs (AMD EPYC).", "Our DFT code, r²SCAN single point with band energies (12 atoms, 24 k-points, bands at 48 k-points): 9 s on 16 vCPUs (AMD EPYC).", "Our DFT code, r²SCAN single point with band energies, 2 runs (12 atoms): 7 s (24 k-points, bands at 8 k-points) and 11 s (81 k-points, bands at 4 k-points) on 4 vCPUs (AMD EPYC).", "Our DFT code, HSE06 single point with band energies (12 atoms, 24 k-points, bands at 1 k-point): 2.1 min on 16 vCPUs (Intel Xeon).", "Our DFT code, r²SCAN DFPT Γ-point phonons, permittivity and Born charges with their ground state (12 atoms, 48 k-points, 256-point k-mesh for the field's response in a reduced basis): 13 min on 16 vCPUs (Intel Xeon).", "pydefect, finite-size charge corrections, 8 runs: 2 to 3 s each on 4 vCPUs (AMD EPYC), summing to 19 s.", "Its runs, timed or not, include those on the perfect crystal, and any on an element, but not those behind its hull of competing phases."]}}